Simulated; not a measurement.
{"formula": "RbY2Cu3S5", "space_group": "Cmcm", "property": "refractive index and optical absorption", "method": {"name": "r²SCAN by independent particles, moved to HSE06's gap, without excitons, local fields, phonons or spin–orbit coupling", "program": "dft", "known_error": "In our tests on 54 crystals with direct gaps over 1.2 eV, it missed the refractive index measured below the gap by 3% on average, while Abbe numbers were about a quarter too high, and absorption near the edge was often only half the measured."}, "notes": ["The onsets share the error of HSE06's gap. In our tests on 80 compounds of Cu or Ag, HSE06 missed the measured gap by 0.35 eV on average, and was usually too narrow.", "Coordinates of k are in the reciprocal axes of the conventional cell.", "The remaining notes are on the crystal's structure and ground state.", "r²SCAN puts Cu's and Ag's filled d levels too high, so such a compound's gap is typically 0.6 to 1.1 eV too narrow, and can close."], "structure": {"cell": {"a": 3.94, "b": 13.875, "c": 16.548}, "sites": [["Rb", "4c", 0, 0.0655, 0.25], ["Y", "8f", 0, 0.1928, 0.5931], ["Cu", "4c", 0, 0.3455, 0.25], ["Cu", "8f", 0, 0.418, 0.537], ["S", "4c", 0, 0.7632, 0.25], ["S", "8f", 0, 0.1659, 0.0687], ["S", "8f", 0, 0.4386, 0.1136]], "relaxed_in": "r²SCAN", "starting_structure": "a guess, made by putting other elements into another crystal's structure, and relaxing or resizing it with learned potentials"}, "values": {"refractive_index_at_long_wavelengths": 2.56, "electronic_permittivity": 6.54, "refractive_index_at_589_nm": 2.79, "refractive_index_at_589_nm_by_polarisation": {"along a": 2.73, "along b": 2.76, "along c": 2.87}, "birefringence_at_long_wavelengths": 0.083, "birefringence_at_589_nm": 0.133, "abbe_number": null, "onset_of_direct_absorption_at_1_per_μm_eV": 2.76, "onset_above_band_gap_eV": 0.3, "onset_of_direct_absorption_at_10_per_μm_eV": 3.06, "direct_absorption_at_589_nm_per_μm": 0, "efficiency_of_an_ideal_solar_cell_0.5_μm_thick_by_direct_absorption_percent": 8.4}, "ground_state": {"method": "r²SCAN", "program": "dft", "energy_above_hull_meV_per_atom": 6, "magnetic_order": "none"}, "notes_on_the_results": {"notes": ["Every transition is moved up by 0.74 eV, which makes the least direct gap 2.49 eV, as in HSE06. The band gap in HSE06 is 2.47 eV, and without phonons nothing is absorbed between the two.", "The transition across r²SCAN's least direct gap, at the zone-boundary point k = (0, 1, 0), is weak: its Kane energy 2|p|²/m is 0.22 eV, as a mean over polarisations (0.00 along a, 0.66 along b and 0.00 along c). The first transition at that point whose mean Kane energy is 1 eV or more lies 0.92 eV higher.", "Some polarisation reaches 1 per μm at 2.56 eV, and at 2.85 eV all of them do, a spread of 0.29 eV. By axis, it is first reached at 2.85 eV along a, 2.56 eV along b and 2.78 eV along c.", "Up to 9 eV, the mean ε₂, smoothed by 0.1 eV, has a peak of 8.0 at 3.6 eV.", "The mean index rises by 0.2541 from 656 to 486 nm, for an Abbe number of 7.0, which doesn't count, since the crystal absorbs at or near those wavelengths.", "Sunlight (AM1.5G) offers 6.6 mA/cm² above the band gap of 2.47 eV, of which a film 500 nm thick on a mirror, with no reflection at its front, absorbs 4.2. With only the radiative loss of a perfect absorber with that gap, a film's efficiency would be 8.4%."]}, "run_times": {"this_property": ["HSE06 single point with band energies (22 atoms, 24 k-points, bands at 5 k-points): 60 s on 16 vCPUs (Intel Xeon).", "r²SCAN single point with independent-particle optics (22 atoms, 48 k-points, 24-point k-mesh for the optics, 225 bands, k·p interpolation between the k-points): 3.4 min on 4 vCPUs (Intel Xeon).", "r²SCAN single point with independent-particle optics (22 atoms, 48 k-points, 1 k-point for the optics, 56 empty bands): 69 s on 4 vCPUs (Intel Xeon).", "Together these used 34 vCPU-minutes."]}}